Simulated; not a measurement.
{"formula": "Ba3Sc2O5Br2", "space_group": "I4/mmm", "property": "relaxed structure and formation energy", "method": {"name": "r²SCAN+rVV10", "program": "dft", "known_error": "On layered crystals in our tests, it missed measured formation enthalpies by 0.08 eV per atom and volumes by 1.9% on average. Its competing phases and elements may have used any of our builds. Put on one zero, their energies agreed within 0.13 meV per atom in nine of ten, but about one magnetic run in fifty ended in another state."}, "notes": ["The hull is built from a list of measured and predicted phases of these elements, in the same method. Most of those were relaxed by a learned potential and then loosely by DFT, which in a few left the potential's cell as it was.", "In our tests the cohesive energies of 22 transition metals missed by 0.4 eV per atom on average, and a compound carries its elements' errors in proportion.", "A label such as Ba1 counts that element's sites, in the structure's order.", "Our list of phases has no other structure of this formula, so none was compared.", "The gap in r²SCAN+rVV10 is typically 20 to 30% too narrow, by our tests."], "structure": {"cell": {"a": 4.222, "c": 25.438}, "sites": [["Ba", "2a", 0, 0, 0], ["Ba", "4e", 0, 0, 0.1527], ["Sc", "4e", 0, 0, 0.4228], ["O", "2b", 0, 0, 0.5], ["O", "8g", 0, 0.5, 0.0869], ["Br", "4e", 0, 0, 0.2963]], "relaxed_in": "r²SCAN+rVV10", "before_relaxation": {"source": "a calculated one, made by putting other elements into a structure from the Materials Project or the Crystallography Open Database and relaxing it with the learned potential PET-OMat", "space_group": "I4/mmm", "cell": {"a": 4.26, "c": 27.327}, "sites": [["Ba", "2a", 0, 0, 0], ["Ba", "4e", 0, 0, 0.1449], ["Sc", "4e", 0, 0, 0.4273], ["O", "2b", 0, 0, 0.5], ["O", "8g", 0, 0.5, 0.0823], ["Br", "4e", 0, 0, 0.305]]}}, "values": {"formation_energy_eV_per_atom": -3.318, "energy_above_hull_meV_per_atom": 0, "cohesive_energy_eV_per_atom": 6.01, "band_gap_eV": 4.29, "gap_is_direct": false, "least_direct_gap_eV": 4.51, "density_g_per_cm3": 5.43, "volume_Å3_per_atom": 18.89, "magnetic_order": "none", "dimensions_of_bonding": 3, "is_polar": false, "nearest_neighbours_Å": {"Sc–O": 1.96, "Ba–O": 2.69, "Sc–Br": 3.22}, "neighbours": {"Ba1": "12 O (4 at 2.99 and 8 at 3.06 Å) [BaO₁₂ cuboctahedron]", "Ba2": "4 O at 2.69 Å, 5 Br (4 at 3.26 and 1 at 3.65 Å) and 4 Sc at 3.55 Å", "Sc": "5 O (1 at 1.96 and 4 at 2.13 Å) and 1 Br at 3.22 Å [ScO₅Br octahedron, uneven bonds, angles 83 to 97°]", "O1": "2 Sc at 1.96 Å (180° apart) and 4 Ba at 2.99 Å", "O2": "2 Sc at 2.13 Å (167° apart) and 4 Ba (2 at 2.69 and 2 at 3.06 Å)", "Br": "1 Sc at 3.22 Å and 5 Ba (4 at 3.26 and 1 at 3.65 Å)"}, "shortest_distances_of_other_pairs_Å": {"Ba–Ba": 3.88, "Sc–Sc": 3.93}, "lowest_mixture_of_other_formulas": [{"formula": "Ba2ScO3Br", "space_group": "P4/nmm", "share_of_atoms": 0.729, "formation_energy_eV_per_atom": -3.271, "structure_is_by_analogy": true}, {"formula": "Sc2O3", "space_group": "Ia-3", "share_of_atoms": 0.156, "formation_energy_eV_per_atom": -3.914, "structure_is_from": "the Materials Project"}, {"formula": "Ba4OBr6", "space_group": "P6_3mc", "share_of_atoms": 0.115, "formation_energy_eV_per_atom": -2.678, "structure_is_from": "the Materials Project"}], "energy_above_that_mixture_meV_per_atom": -14}, "notes_on_the_results": {"notes": ["DFT reaches this structure both by itself and after a learned potential has taken the relaxation's first steps. No distortion of lower symmetry was looked for, except any that an order of spins or orbitals brings, so the crystal may be unstable against one.", "Through its 12 O, Ba1 shares faces with 6 Ba and 8 Sc, and corners with 12 Ba. Through its 4 O and 5 Br, Ba2 shares faces with 5 Ba and 4 Sc, edges with 4 Ba, and corners with 8 Ba and 1 Sc. Through its 5 O and 1 Br, Sc shares faces with 8 Ba, and corners with 1 Ba and 5 Sc (Sc–O–Sc 167 to 180°).", "The crystal's strongest bonds, judged by their lengths, formed layers before its relaxation, and now form a three-dimensional network. A bond that joins them, Ba–Br, has shortened from 4.38 to 3.65 Å.", "The formation energy is relative to bcc Ba, hcp Sc (ferromagnetic in r²SCAN+rVV10, unlike the real metal; the moments lower that metal by about 40 meV per Sc atom), O₂ molecules and solid Br₂.", "The relaxed crystal is itself among the listed phases, one built by analogy with a form of Ba₃Sc₂O₅F₂.", "No moments survive from a start with parallel spins.", "The band gap is indirect, from the zone-boundary point k = (0.5, 0.5, 0.5) to the zone-boundary point k = (0, 0, 1). The least direct gap lies at Γ. Here k is in the reciprocal axes of the conventional cell."]}, "run_times": {"relaxation_and_ground_state": ["r²SCAN+rVV10 single point, 3 runs (12 atoms): from 12 s (243 k-points) to 14 s (49 k-points, spin-polarised) on 4 vCPUs (Intel Xeon), summing to 40 s.", "r²SCAN+rVV10 relaxation, 3 runs (12 atoms): from 11 s (25 k-points, 2 steps) to 15 s (25 k-points, 5 steps) on 4 vCPUs (Intel Xeon), summing to 40 s.", "r²SCAN+rVV10 single point with band energies, 2 runs (12 atoms, 49 k-points): 10 s (bands at 14 k-points) and 13 s (bands at 45 k-points) on 4 vCPUs (Intel Xeon).", "Together these used 6.9 vCPU-minutes."]}}